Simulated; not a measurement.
{"formula": "ZnMo2O7", "space_group": "P2_1", "property": "second-order optical susceptibility", "method": {"name": "r²SCAN perturbation theory to third order, for the electrons at low frequency with the ions held", "program": "The DFT code, with our own scripts for the figures over directions", "known_error": "In our tests on 17 crystals with gaps over 1.5 eV in r²SCAN, a main entry was typically 15% from the one measured with infrared light and at worst 3 times it, in NaNO₂, and small entries were far rougher."}, "notes": ["The response has local fields but no excitons, and keeps r²SCAN's own gap, which is about 3.8 eV on its k-mesh, though a mesh can miss the band edges.", "d is half of χ⁽²⁾, in Voigt's notation with x along a, y along b and z normal to both. Symmetry, and Kleinman's at low frequency, gives the entries that aren't listed, and all change sign in the inverted crystal.", "A powder's d is Kurtz and Perry's root mean square over orientations, which ignores phase matching. The largest d is a size, without its sign.", "Miller's ratio is the powder's d over the cube of the mean linear susceptibility.", "r²SCAN can make the gap of an oxide of Zn far too narrow and the electrons' response too large, as in our tests it made ZnO's d₃₃ three times what Zu et al. (arXiv:2304.14532) measured.", "The remaining notes are on the crystal's structure and ground state.", "In a wide-gap oxide of Ti, V, Nb, Ta, Mo or W, the gap in r²SCAN is typically 0 to 15% below the measured edge of absorption, by our tests."], "caution": "The crystal's structure or ground state is in some doubt; see the notes after the results.", "structure": {"cell": {"a": 5.778, "b": 6.859, "c": 8.021, "beta": 109.59}, "sites": [["Zn", "2a", -0.1157, 0, 0.1164], ["Mo", "2a", 0.0175, 0.5234, 0.289], ["Mo", "2a", 0.5367, 0.4662, 0.714], ["O", "2a", 0.02, 0.4342, 0.0816], ["O", "2a", 0.1997, 0.0982, 0.2811], ["O", "2a", 0.1888, 0.8834, 0.6582], ["O", "2a", 0.1098, 0.2589, 0.7372], ["O", "2a", 0.304, 0.491, 0.4921], ["O", "2a", 0.3637, 0.7299, 0.2418], ["O", "2a", 0.4374, 0.5592, 0.8848]], "relaxed_in": "r²SCAN", "starting_structure": "a calculated one from the Materials Project"}, "values": {"powder_d_pm_per_V": 1.4, "largest_d_with_pump_and_harmonic_polarised_alike_pm_per_V": 2.72, "light_polarised_for_that_d": "along b", "d_pm_per_V": {"d22": 2.72, "d23": -1.34, "d16": 0.6, "d14": 0.31}, "refractive_indices_for_light_polarised": {"along b": 1.839, "at θ = 74° from z and φ = 180° from x": 1.884, "at θ = 16° from z and φ = 0° from x": 1.938}, "miller_ratio_pm_per_V": 0.083}, "ground_state": {"method": "r²SCAN", "program": "dft", "energy_above_hull_meV_per_atom": 70, "magnetic_order": "none"}, "notes_on_the_results": {"notes": ["The remaining notes are on the crystal's structure and ground state.", "The crystal's relaxation moved far from the starting structure."]}, "run_times": {"this_property": ["r²SCAN DFPT Raman tensors and χ⁽²⁾ with their ground state (20 atoms, 18 k-points, 36-point k-mesh for the density and further k-points of its own for the field's response): 93 s on 16 vCPUs (Intel Xeon)."]}}